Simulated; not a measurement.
{"subject": "Diffusion of Sn in place of Si, with one Si vacancy, along the Σ5 (310)[001] symmetric tilt boundary of CoSi2 (fluorite)", "series": ["Vacancies, alone or with a guest, diffusing along the Σ5 (310)[001] symmetric tilt boundary of CoSi2 (fluorite), in which the moving element changes", "Diffusion of Sn in place of Si, with one Si vacancy, along grain boundaries of CoSi2 (fluorite), in which the boundary changes"], "method": "Plane-wave PAW r²SCAN, at a cutoff of 510 eV, with no spin–orbit coupling, zero-point energy, tunnelling or entropy. The periodic cell has 174 sites and one defect, 8.4 Å from its images. Its size is fixed, as are the atoms at its second boundary, 12.4 Å away. The perfect crystal's cell has 96 sites, and meshes that are about as dense. A learned potential proposed the defect's forms and the hops between them, some of several atoms at once, within about 4.5 Å of the boundary. An optimiser of ours then relaxed on r²SCAN's forces the forms that might be lowest, and the forms and saddles of the lowest routes, aiming at 0.03 eV/Å, on 4 k-points and with a Gaussian smearing of 0.25 eV. Those runs had no spin. It passed by those of the host's hops that the potential, corrected by the case's DFT results, put about 0.3 eV or more under their route's top. Hops in which atoms pass from site to site in a ring round the cell, or that take an antisite about half its width from the rest of the defect, were left out. Each relaxed hop was traced from end to end, in steps that move no atom by more than about 1 Å, so a short one may have no points but its ends and its top. No frequencies were calculated. Each energy is a single point on 26 k-points, with a search for lower electronic states, extrapolated from a smearing of 0.15 eV. There the program solves a few k-points and interpolates to the rest, and the search's trials take a coarser mesh. The other methods are such single points on r²SCAN's deciding structures, on 26 k-points, scaled to their own volume of CoSi2: PBEsol (390 eV, lengths × 0.9993) and RPBE (390 eV, lengths × 1.0144). Lengths, charges and moments are r²SCAN's. A route is a chain of hops that carries Sn on without end, at least partly along the named direction, and its migration barrier is its highest point over that defect's lowest form. A guest and its vacancy or extra atom travel together, within about half the cell's width, so routes on which they part are left out. The perfect crystal's search was also given the hops of a route that a separate search of ours had found. Of the host's atoms only Si was sent from site to site, so forms and routes with antisites weren't sought, though any that turned up count. They could raise or lower the barrier. Each migration barrier counts from the lowest state in its own cell, so where the boundary binds the mover it can have a higher one than the crystal and still carry more.", "known_errors": "In random cases without a gap, a second search, twice as hard and on another potential, changed the easiest direction's value by 0.03 eV on average (2% of the mean value), and by over 0.1 eV in 4 of 32, and the other direction's by 0.02 eV on average (1% of the mean value), and by over 0.1 eV in 3 of 32. In tests, mostly of metals' grain boundaries, a new search in a cell of about twice the area changed the easiest direction's value by 0.15 eV on average (8% of the mean value), and by over 0.1 eV in 7 of 12, and the other direction's by 0.13 eV on average (6% of the mean value), and by over 0.1 eV in 3 of 11. One ordered boundary or interface at 0 K isn't a real one, which is more disordered and has many routes. ", "lab_check": "Too few measurements could be compared to pass or fail our migration barriers in conducting compounds. The mean error of r²SCAN was 1.56 eV for 3 loosely measured activation energies of guests in films of TiN (205% of their size, with all of ours too high). Such measurements disagree widely, and a film may have open gaps between its grains.", "clean_boundary": {"method": "r²SCAN", "crystal": "fluorite", "sigma": 5, "disorientation_deg": 36.87, "energy_J_m2": 1.29, "excess_volume_A": 0.22, "roomiest_hole_radius_A": 2.49, "roomiest_hole_radius_in_the_bulk_A": 2.3, "repeat_in_coincidence_cells": 2, "found_by": "A search of 6,984 trials on interatomic potentials, ranked by the learned PET-MAD, varied the grains' slide, the boundary's number of atoms and its repeat, at the crystal's composition. r²SCAN relaxed the lowest candidates, and this is the lowest of those that ended soundly, or the simplest that ties with it. Another form lies within 3% of its energy."}, "doubts": ["At the boundary a lone Si vacancy's lowest form has antisites in r²SCAN. Those weren't sought systematically beside the guest, so the pair may be only metastable, and its values don't compare with that vacancy's."], "in_the_perfect_crystal": [{"defect": "Sn in place of Si, with one Si vacancy", "searched": {"PET-MAD": {"starts": 109, "forms": 19, "paths": 35}, "r²SCAN": {"forms": 7, "paths": 5}}, "forms": [{"form": "A", "Sn": {"neighbours_A": {"Co": [2.43, 2.58, 2.58], "Si": [2.64, 2.64, 2.9, 2.9, 3.08]}, "next_atom_beyond_those_A": 3.32, "Voronoi_volume_A3": 18.8, "from_the_nearest_Si_site_A": 0.49, "Bader_charge_e": 0.48}, "emptiest_Si_site_before_it_was_emptied": {"neighbours_A": {"Co": [2.3, 2.3, 2.3, 2.3], "Si": [2.66, 2.66, 2.66, 2.66, 2.66, 2.66]}, "next_atom_beyond_those_A": 3.76, "Voronoi_volume_A3": 13.5}, "nearest_atom_to_that_site_now_A": 2.16, "Sn_to_that_A": 2.27, "host_atoms_well_off_their_sites": 1, "over_the_lowest_form_eV": {"r²SCAN": 0.0}}, {"form": "B", "Sn": {"neighbours_A": {"Co": [2.41, 2.41, 2.47, 2.47], "Si": [2.73, 2.73, 2.74, 2.74, 2.82]}, "next_atom_beyond_those_A": 3.71, "Voronoi_volume_A3": 16.4, "from_the_nearest_Si_site_A": 0.14, "Bader_charge_e": 0.56}, "emptiest_Si_site_before_it_was_emptied": {"neighbours_A": {"Co": [2.3, 2.3, 2.3, 2.3], "Si": [2.66, 2.66, 2.66, 2.66, 2.66, 2.66]}, "next_atom_beyond_those_A": 3.76, "Voronoi_volume_A3": 13.5}, "nearest_atom_to_that_site_now_A": 2.14, "Sn_to_that_A": 2.52, "over_the_lowest_form_eV": {"r²SCAN": 0.09}}, {"form": "C", "Sn": {"neighbours_A": {"Co": [2.45, 2.45, 2.45, 2.54], "Si": [2.68, 2.68, 2.68, 2.79, 2.79, 2.79]}, "next_atom_beyond_those_A": 3.66, "Voronoi_volume_A3": 15.3, "from_the_nearest_Si_site_A": 0.16, "Bader_charge_e": 0.58}, "emptiest_Si_site_before_it_was_emptied": {"neighbours_A": {"Co": [2.3, 2.3, 2.3, 2.3], "Si": [2.66, 2.66, 2.66, 2.66, 2.66, 2.66]}, "next_atom_beyond_those_A": 3.76, "Voronoi_volume_A3": 13.5}, "nearest_atom_to_that_site_now_A": 1.91, "Sn_to_that_A": 4.45, "over_the_lowest_form_eV": {"r²SCAN": 0.11}}, {"form": "D", "Sn": {"neighbours_A": {"Co": [2.5, 2.5, 2.5], "Si": [2.62, 2.62, 2.63, 2.9, 2.92, 2.92]}, "next_atom_beyond_those_A": 3.44, "Voronoi_volume_A3": 17.3, "from_the_nearest_Si_site_A": 0.37, "Bader_charge_e": 0.43}, "emptiest_Si_site_before_it_was_emptied": {"neighbours_A": {"Co": [2.3, 2.3, 2.3, 2.3], "Si": [2.66, 2.66, 2.66, 2.66, 2.66, 2.66]}, "next_atom_beyond_those_A": 3.76, "Voronoi_volume_A3": 13.5}, "nearest_atom_to_that_site_now_A": 2.16, "Sn_to_that_A": 3.47, "host_atoms_well_off_their_sites": 1, "over_the_lowest_form_eV": {"r²SCAN": 0.3}}, {"form": "E", "Sn": {"neighbours_A": {"Co": [2.45, 3.07, 3.08, 3.09, 3.09], "Si": [2.77, 2.77, 2.79, 2.8]}, "next_atom_beyond_those_A": 3.37, "Voronoi_volume_A3": 19.1, "from_the_nearest_Si_site_A": 1.42, "Bader_charge_e": 0.43}, "emptiest_Si_site_before_it_was_emptied": {"neighbours_A": {"Co": [2.3, 2.3, 2.3, 2.3], "Si": [2.66, 2.66, 2.66, 2.66, 2.66, 2.66]}, "next_atom_beyond_those_A": 3.76, "Voronoi_volume_A3": 13.5}, "nearest_atom_to_that_site_now_A": 1.42, "Sn_to_that_A": 1.42, "host_atoms_well_off_their_sites": 1, "over_the_lowest_form_eV": {"r²SCAN": 0.34}}], "main_hops": [{"hop": 1, "between_forms": ["D", "E"], "atoms_that_move_A": [["Si", 2.83], ["Sn", 1.12]], "Sn_at_the_top": {"neighbours_A": {"Co": [2.47, 2.52, 2.52], "Si": [2.64, 2.67, 2.68, 2.86, 2.87, 2.94]}, "next_atom_beyond_those_A": 3.53, "Voronoi_volume_A3": 17.0, "Bader_charge_e": 0.41}, "top_over_its_two_ends_eV": {"r²SCAN": [1.21, 1.18]}, "top_over_the_lowest_form_eV": {"r²SCAN": 1.51}}], "lowest_route_in_any_direction": {"hops_in_a_repeat": 20, "repeat_A": 5.32, "highest_hop": 1, "migration_barrier_eV": {"r²SCAN": 1.51, "PBEsol": 1.38, "RPBE": 1.28}}}], "at_the_boundary": [{"defect": "Sn in place of Si, with one Si vacancy", "searched": {"PET-MAD": {"starts": 694, "forms": 404, "paths": 383}, "r²SCAN": {"forms": 80, "paths": 33, "further_tops_looked_at": 10}}, "forms": [{"form": "A", "Sn": {"height_A": 0.1, "neighbours_A": {"Co": [2.5, 2.56, 2.57, 2.59, 2.65], "Si": [2.71, 2.75, 2.76, 2.94, 3.21]}, "next_atom_beyond_those_A": 3.55, "Voronoi_volume_A3": 16.9, "from_the_nearest_Si_site_A": 0.25, "Bader_charge_e": 0.42}, "emptiest_Si_site_before_it_was_emptied": {"height_A": 0.02, "neighbours_A": {"Co": [2.24, 2.26, 2.27], "Si": [2.42, 2.46, 2.46, 2.66]}, "next_atom_beyond_those_A": 2.93, "Voronoi_volume_A3": 13.5}, "nearest_atom_to_that_site_now_A": 2.17, "Sn_to_that_A": 2.43, "over_the_lowest_form_eV": {"r²SCAN": 0.0}}, {"form": "B", "Sn": {"height_A": 0.14, "neighbours_A": {"Co": [2.51, 2.55, 2.56, 2.61, 2.66], "Si": [2.69, 2.74, 2.74, 2.92]}, "next_atom_beyond_those_A": 3.28, "Voronoi_volume_A3": 16.9, "from_the_nearest_Si_site_A": 0.19, "Bader_charge_e": 0.42}, "emptiest_Si_site_before_it_was_emptied": {"height_A": 0.02, "neighbours_A": {"Co": [2.24, 2.26, 2.27], "Si": [2.42, 2.46, 2.46, 2.66]}, "next_atom_beyond_those_A": 2.93, "Voronoi_volume_A3": 13.5}, "nearest_atom_to_that_site_now_A": 2.2, "Sn_to_that_A": 2.48, "over_the_lowest_form_eV": {"r²SCAN": 0.02}}, {"form": "C", "Sn": {"height_A": 1.25, "neighbours_A": {"Co": [2.54, 2.7, 2.71, 2.78, 2.83], "Si": [2.81, 2.87, 2.88, 2.89, 3.01]}, "next_atom_beyond_those_A": 3.28, "Voronoi_volume_A3": 18.4, "from_the_nearest_Si_site_A": 0.94, "Bader_charge_e": 0.52}, "emptiest_Si_site_before_it_was_emptied": {"height_A": 0.02, "neighbours_A": {"Co": [2.24, 2.26, 2.27], "Si": [2.42, 2.46, 2.46, 2.66]}, "next_atom_beyond_those_A": 2.93, "Voronoi_volume_A3": 13.5}, "nearest_atom_to_that_site_now_A": 1.61, "Sn_to_that_A": 1.61, "host_atoms_well_off_their_sites": 1, "over_the_lowest_form_eV": {"r²SCAN": 0.04}}, {"form": "D", "Sn": {"height_A": 0.11, "neighbours_A": {"Co": [2.56, 2.57, 2.59, 2.6, 2.64], "Si": [2.71, 2.74, 2.74, 3.0]}, "next_atom_beyond_those_A": 3.29, "Voronoi_volume_A3": 17.3, "from_the_nearest_Si_site_A": 0.2, "Bader_charge_e": 0.41}, "emptiest_Si_site_before_it_was_emptied": {"height_A": 0.07, "neighbours_A": {"Co": [2.33, 2.35, 2.37, 2.4], "Si": [2.46, 2.58, 2.67, 2.9, 2.9, 2.95]}, "next_atom_beyond_those_A": 3.34, "Voronoi_volume_A3": 13.3}, "nearest_atom_to_that_site_now_A": 2.32, "Sn_to_that_A": 2.42, "over_the_lowest_form_eV": {"r²SCAN": 1.2}}, {"form": "E", "Sn": {"height_A": 0.1, "neighbours_A": {"Co": [2.47, 2.54, 2.64, 2.65, 2.67], "Si": [2.63, 2.7, 2.75, 2.8, 3.08]}, "next_atom_beyond_those_A": 3.29, "Voronoi_volume_A3": 15.8, "from_the_nearest_Si_site_A": 0.14, "Bader_charge_e": 0.49}, "emptiest_Si_site_before_it_was_emptied": {"height_A": 1.31, "neighbours_A": {"Co": [2.23, 2.23, 2.28, 2.3], "Si": [2.5, 2.53, 2.54, 2.62, 2.78]}, "next_atom_beyond_those_A": 3.38, "Voronoi_volume_A3": 12.8}, "nearest_atom_to_that_site_now_A": 2.03, "Sn_to_that_A": 3.98, "over_the_lowest_form_eV": {"r²SCAN": 1.58}}, {"form": "F", "Sn": {"height_A": 1.75, "neighbours_A": {"Co": [2.41, 2.43, 2.59], "Si": [2.66, 2.77, 2.83, 2.88]}, "next_atom_beyond_those_A": 3.04, "Voronoi_volume_A3": 18.1, "from_the_nearest_Si_site_A": 0.32, "Bader_charge_e": 0.56}, "emptiest_Si_site_before_it_was_emptied": {"height_A": 1.14, "neighbours_A": {"Co": [2.28, 2.3, 2.35, 2.5], "Si": [2.5, 2.59, 2.6, 2.6, 2.63, 2.9]}, "next_atom_beyond_those_A": 3.51, "Voronoi_volume_A3": 13.5}, "nearest_atom_to_that_site_now_A": 2.32, "Sn_to_that_A": 2.32, "over_the_lowest_form_eV": {"r²SCAN": 1.71}}, {"form": "G", "Sn": {"height_A": 1.13, "neighbours_A": {"Co": [2.41, 2.58, 2.6, 2.6], "Si": [2.6, 2.67, 2.73, 2.73, 2.99]}, "next_atom_beyond_those_A": 3.58, "Voronoi_volume_A3": 17.6, "from_the_nearest_Si_site_A": 0.19, "Bader_charge_e": 0.48}, "emptiest_Si_site_before_it_was_emptied": {"height_A": 1.96, "neighbours_A": {"Co": [2.28, 2.29, 2.34], "Si": [2.44, 2.6, 2.61, 2.66, 2.76, 2.82]}, "next_atom_beyond_those_A": 3.18, "Voronoi_volume_A3": 14.3}, "nearest_atom_to_that_site_now_A": 2.26, "Sn_to_that_A": 2.43, "over_the_lowest_form_eV": {"r²SCAN": 1.78}}, {"form": "H", "Sn": {"height_A": 0.13, "neighbours_A": {"Co": [2.44, 2.53, 2.7, 2.72, 2.73], "Si": [2.6, 2.65, 2.79, 2.86, 3.08]}, "next_atom_beyond_those_A": 3.12, "Voronoi_volume_A3": 16.4, "from_the_nearest_Si_site_A": 0.22, "Bader_charge_e": 0.47}, "emptiest_Si_site_before_it_was_emptied": {"height_A": 1.23, "neighbours_A": {"Co": [2.26, 2.27, 2.47, 2.49], "Si": [2.38, 2.56, 2.58, 2.75, 2.8]}, "next_atom_beyond_those_A": 3.38, "Voronoi_volume_A3": 13.8}, "nearest_atom_to_that_site_now_A": 2.09, "Sn_to_that_A": 3.21, "over_the_lowest_form_eV": {"r²SCAN": 1.93}}, {"form": "I", "Sn": {"height_A": 1.95, "neighbours_A": {"Co": [2.44, 2.48, 2.59, 2.65], "Si": [2.54, 2.75, 2.83, 2.86, 2.91, 3.11]}, "next_atom_beyond_those_A": 3.65, "Voronoi_volume_A3": 17.3, "from_the_nearest_Si_site_A": 0.27, "Bader_charge_e": 0.5}, "emptiest_Si_site_before_it_was_emptied": {"height_A": 1.84, "neighbours_A": {"Co": [2.33, 2.35, 2.36, 2.55], "Si": [2.52, 2.63, 2.64, 2.69, 2.88]}, "next_atom_beyond_those_A": 3.13, "Voronoi_volume_A3": 14.5}, "nearest_atom_to_that_site_now_A": 2.38, "Sn_to_that_A": 2.44, "over_the_lowest_form_eV": {"r²SCAN": 2.04}}, {"form": "J", "Sn": {"height_A": 1.09, "neighbours_A": {"Co": [2.45, 2.47, 2.66, 2.69], "Si": [2.49, 2.73, 2.74, 2.83, 2.97]}, "next_atom_beyond_those_A": 3.42, "Voronoi_volume_A3": 16.9, "from_the_nearest_Si_site_A": 0.26, "Bader_charge_e": 0.37, "moment_muB": -0.0}, "emptiest_Si_site_before_it_was_emptied": {"height_A": 0.19, "neighbours_A": {"Co": [2.34, 2.4, 2.51, 2.51, 2.52], "Si": [2.54, 2.56, 2.58, 2.66, 2.94]}, "next_atom_beyond_those_A": 3.38, "Voronoi_volume_A3": 13.6}, "nearest_atom_to_that_site_now_A": 2.43, "Sn_to_that_A": 3.14, "over_the_lowest_form_eV": {"r²SCAN": 2.09}}, {"form": "K", "Sn": {"height_A": 1.92, "neighbours_A": {"Co": [2.43, 2.46, 2.55, 2.58], "Si": [2.57, 2.72, 2.76, 2.77, 2.77, 2.88]}, "next_atom_beyond_those_A": 3.73, "Voronoi_volume_A3": 15.7, "from_the_nearest_Si_site_A": 0.15, "Bader_charge_e": 0.49}, "emptiest_Si_site_before_it_was_emptied": {"height_A": 1.3, "neighbours_A": {"Co": [2.25, 2.27, 2.28, 2.33], "Si": [2.5, 2.52, 2.56, 2.64, 2.78]}, "next_atom_beyond_those_A": 3.26, "Voronoi_volume_A3": 13.0}, "nearest_atom_to_that_site_now_A": 2.1, "Sn_to_that_A": 3.43, "over_the_lowest_form_eV": {"r²SCAN": 2.32}}], "main_hops": [{"hop": 1, "between_forms": ["F", "G"], "atoms_that_move_A": [["Sn", 2.14]], "Sn_at_the_top": {"height_A": 1.46, "neighbours_A": {"Co": [2.31, 2.38]}, "next_atom_beyond_those_A": 2.75, "Voronoi_volume_A3": 19.0, "Bader_charge_e": 0.59}, "top_over_its_two_ends_eV": {"r²SCAN": [0.67, 0.6]}, "top_over_the_lowest_form_eV": {"r²SCAN": 2.38}}, {"hop": 2, "between_forms": ["H", "J"], "atoms_that_move_A": [["Sn", 2.96]], "Sn_at_the_top": {"height_A": 0.99, "neighbours_A": {"Co": [2.37, 2.65, 2.77, 2.79], "Si": [2.51, 2.77, 2.97, 3.03]}, "next_atom_beyond_those_A": 3.06, "Voronoi_volume_A3": 18.0, "Bader_charge_e": 0.45}, "top_over_its_two_ends_eV": {"r²SCAN": [0.84, 0.68]}, "top_over_the_lowest_form_eV": {"r²SCAN": 2.76}}, {"hop": 3, "between_forms": ["E", "D"], "atoms_that_move_A": [["Si", 3.26]], "Si_at_the_top": {"height_A": 1.19, "neighbours_A": {"Co": [2.05, 2.08]}, "next_atom_beyond_those_A": 2.53, "Voronoi_volume_A3": 15.4, "Bader_charge_e": 1.0}, "top_over_its_two_ends_eV": {"r²SCAN": [1.63, 2.01]}, "top_over_the_lowest_form_eV": {"r²SCAN": 3.21}}, {"hop": 4, "between_forms": ["one that isn't listed", "K"], "atoms_that_move_A": [["Si", 2.67]], "Si_at_the_top": {"height_A": 0.9, "neighbours_A": {"Co": [2.1, 2.2]}, "next_atom_beyond_those_A": 2.46, "Voronoi_volume_A3": 15.4, "Bader_charge_e": 0.48}, "top_over_the_lowest_form_eV": {"r²SCAN": 3.22}}, {"hop": 5, "between_forms": ["I", "K"], "atoms_that_move_A": [["Si", 2.45]], "Si_at_the_top": {"height_A": 1.29, "neighbours_A": {"Co": [2.14, 2.2]}, "next_atom_beyond_those_A": 2.7, "Voronoi_volume_A3": 18.2, "Bader_charge_e": 0.47}, "top_over_its_two_ends_eV": {"r²SCAN": [1.2, 0.92]}, "top_over_the_lowest_form_eV": {"r²SCAN": 3.25}}], "lowest_route_along_[001]": {"highest_hop": 5, "migration_barrier_eV": {"r²SCAN": 3.25, "PBEsol": 2.9, "RPBE": 2.76}}, "lowest_route_along_[1-30]": {"hops_in_a_repeat": 24, "repeat_A": {"[001]": 0.0, "[1-30]": 8.4}, "highest_hop": 3, "migration_barrier_eV": {"r²SCAN": 3.21, "PBEsol": 3.1, "RPBE": 2.8}}}], "result": {"in the perfect crystal": {"migration_barrier_eV": {"r²SCAN": 1.51, "PBEsol": 1.38, "RPBE": 1.28}}, "along [001]": {"migration_barrier_eV": {"r²SCAN": 3.25, "PBEsol": 2.9, "RPBE": 2.76}}, "along [1-30]": {"migration_barrier_eV": {"r²SCAN": 3.21, "PBEsol": 3.1, "RPBE": 2.8}}, "segregation_energy_eV_negative_if_bound": {"r²SCAN": -2.64, "PBEsol": -2.3, "RPBE": -2.21}, "easiest_top_over_the_lowest_state_in_the_perfect_crystal_eV": {"r²SCAN": 0.57, "PBEsol": 0.6, "RPBE": 0.54}, "easiest_direction_less_the_perfect_crystal_eV": {"r²SCAN": 1.7, "PBEsol": 1.51, "RPBE": 1.48}, "agreement": "The methods agree on the sign. In r²SCAN, PBEsol and RPBE the migration barrier is higher along the boundary. They span 0.22 eV, or 13% of the largest.", "with_the_segregation_energy_counted": {"about": "That difference plus the segregation energy is the change in the activation energy of the flux that this defect carries, while it's dilute and in equilibrium with the perfect crystal. A strongly bound one soon fills its sites, and then gains less. Another defect may carry more.", "easiest_direction_less_the_perfect_crystal_eV": {"r²SCAN": -0.94, "PBEsol": -0.78, "RPBE": -0.73}, "agreement": "The methods agree on the sign. In r²SCAN, PBEsol and RPBE that flux has a lower activation energy along the boundary. They span 0.21 eV, or 22% of the largest."}, "log10_rates": {"about": "The common logarithm of (kT/h) exp(−E/kT), per second, with that migration barrier as E. The prefactor is assumed, and entropies and correlation are left out, so it may be off by a few powers of ten. It's for a defect that is already there.", "at_100_C": {"easiest direction": {"r²SCAN": -30.5, "PBEsol": -26.3, "RPBE": -24.4, "spread": 6.1}, "perfect crystal": {"r²SCAN": -7.5, "PBEsol": -5.7, "RPBE": -4.4, "spread": 3.1}}, "at_400_C": {"easiest direction": {"r²SCAN": -10.9, "PBEsol": -8.6, "RPBE": -7.5, "spread": 3.4}, "perfect crystal": {"r²SCAN": 1.8, "PBEsol": 2.8, "RPBE": 3.6, "spread": 1.8}}}}, "structures": {"of": "Sn in place of Si, with one Si vacancy, at the boundary, relaxed in r²SCAN", "cell_A": [[10.6311, 0.0, 0.0], [0.0, 8.4046, 0.0], [0.0, 0.0, 24.8159]], "boundary_at_z_A": 12.41, "symbols": "Co Co Co Co Co Co Co Co Co Co Si Si Si Si Si Si Si Si Si Si Si Si Si Si Si Si Si Si Si Si Co Co Co Co Co Co Co Co Co Co Co Co Co Co Co Co Co Co Co Co Co Co Co Co Co Co Co Co Co Co Co Co Co Co Co Co Co Co Co Co Co Co Co Co Co Co Co Co Si Si Si Si Si Si Si Si Si Si Si Si Si Si Si Si Si Si Si Si Si Si Si Si Si Si Si Si Si Si Si Si Si Si Si Si Si Si Si Si Si Si Si Si Si Si Si Si Si Si Si Si Si Si Si Si Si Si Si Si Si Si Si Si Si Si Si Si Si Si Si Si Si Si Si Si Si Si Si Si Si Si Si Si Si Si Si Si Si Si Si Si Si Si Sn", "lowest_form_A": [[2.72, 0.79, 0.03], [8.02, 0.85, 0.06], [5.47, 6.51, 1.22], [7.83, 4.4, 1.83], [2.63, 4.32, 1.97], [8.08, 4.06, 22.85], [5.45, 6.57, 23.54], [0.08, 6.29, 23.7], [10.61, 3.74, 24.37], [4.04, 4.79, 24.64], [3.66, 7.07, 0.01], [0.06, 6.96, 0.96], [9.3, 2.71, 1.14], [1.3, 2.67, 1.15], [3.94, 2.69, 1.15], [6.72, 2.5, 1.17], [1.42, 0.26, 1.95], [9.24, 0.24, 1.96], [4.04, 0.05, 1.97], [6.64, 0.03, 1.98], [1.36, 8.12, 22.98], [9.35, 8.11, 22.99], [9.25, 2.19, 23.51], [1.4, 2.17, 23.52], [6.73, 2.35, 23.58], [3.94, 2.54, 23.59], [6.38, 4.64, 24.62], [8.87, 5.31, 24.75], [1.8, 5.15, 24.79], [7.25, 7.15, 24.79], [5.31, 1.78, 2.72], [10.61, 1.85, 2.81], [2.66, 7.72, 3.63], [8.0, 7.72, 3.67], [10.6, 5.19, 4.43], [5.3, 5.14, 4.57], [7.94, 2.66, 5.32], [2.67, 2.64, 5.34], [10.62, 0.12, 6.19], [5.3, 0.14, 6.2], [2.64, 6.02, 7.03], [7.97, 6.04, 7.02], [0.0, 3.51, 7.78], [5.31, 3.49, 7.95], [2.6, 0.93, 8.75], [7.98, 0.96, 8.77], [-0.01, 6.95, 9.62], [5.3, 6.74, 9.61], [8.17, 4.39, 10.35], [2.48, 4.34, 10.42], [5.33, 1.74, 11.06], [10.63, 2.15, 11.29], [-0.04, 4.86, 11.73], [6.72, 3.53, 12.26], [7.89, 7.61, 12.46], [2.71, 7.6, 12.44], [5.27, 1.66, 13.62], [2.62, 4.08, 14.33], [8.05, 4.1, 14.37], [5.31, 6.59, 15.17], [0.01, 6.62, 15.18], [7.98, 0.72, 16.03], [2.64, 0.71, 16.06], [0.02, 3.23, 16.88], [5.32, 3.27, 16.92], [2.67, 5.77, 17.74], [7.97, 5.78, 17.74], [0.01, 8.28, 18.57], [5.32, 8.28, 18.6], [7.97, 2.4, 19.43], [2.67, 2.38, 19.42], [10.62, 4.88, 20.22], [5.31, 4.91, 20.32], [8.03, 7.48, 21.16], [2.67, 7.45, 21.17], [10.63, 1.37, 21.96], [5.32, 1.63, 22.03], [2.46, 4.04, 22.77], [9.26, 6.0, 2.77], [1.36, 6.0, 2.81], [3.98, 5.97, 2.88], [6.67, 6.0, 3.01], [9.23, 3.53, 3.61], [6.61, 3.48, 3.65], [1.34, 3.5, 3.66], [3.98, 3.47, 3.67], [1.31, 0.98, 4.5], [4.0, 0.97, 4.5], [6.62, 0.97, 4.51], [9.31, 1.0, 4.51], [1.32, 6.86, 5.32], [3.97, 6.86, 5.35], [9.3, 6.86, 5.34], [6.63, 6.87, 5.37], [1.33, 4.36, 6.12], [9.28, 4.35, 6.13], [3.98, 4.31, 6.23], [6.64, 4.32, 6.23], [9.28, 1.81, 7.01], [1.33, 1.8, 7.01], [3.97, 1.8, 7.07], [6.65, 1.81, 7.06], [1.31, 7.69, 7.86], [9.29, 7.72, 7.87], [3.99, 7.68, 7.91], [6.62, 7.68, 7.9], [9.35, 5.22, 8.63], [1.28, 5.2, 8.66], [6.71, 5.15, 8.7], [3.91, 5.13, 8.72], [9.32, 2.67, 9.45], [3.89, 2.65, 9.52], [1.3, 2.66, 9.46], [6.72, 2.76, 9.65], [3.93, 0.12, 10.48], [6.61, 0.02, 10.35], [9.3, 0.32, 10.56], [1.33, 0.32, 10.6], [1.49, 6.29, 11.1], [9.07, 6.32, 11.09], [3.91, 6.06, 11.18], [6.64, 5.83, 11.2], [1.46, 3.41, 12.5], [8.94, 3.34, 12.38], [7.08, 1.3, 12.38], [10.63, 1.42, 13.34], [1.27, 5.79, 13.51], [9.32, 5.79, 13.51], [6.69, 5.71, 13.58], [3.86, 5.95, 13.63], [9.18, 8.21, 14.34], [1.45, 8.22, 14.34], [6.58, 8.31, 14.39], [4.0, 8.37, 14.35], [1.34, 2.41, 15.22], [9.29, 2.43, 15.23], [6.64, 2.46, 15.21], [3.96, 2.43, 15.31], [1.34, 4.93, 16.06], [3.98, 4.92, 16.07], [9.31, 4.94, 16.06], [6.67, 4.93, 16.07], [9.31, 7.44, 16.89], [6.63, 7.44, 16.89], [4.01, 7.45, 16.89], [1.32, 7.43, 16.89], [9.3, 1.56, 17.73], [6.65, 1.57, 17.73], [1.33, 1.55, 17.74], [4.0, 1.56, 17.74], [9.29, 4.07, 18.54], [1.35, 4.07, 18.56], [6.65, 4.1, 18.59], [3.99, 4.08, 18.6], [1.34, 6.6, 19.43], [9.31, 6.6, 19.42], [6.66, 6.61, 19.46], [3.99, 6.6, 19.46], [9.3, 0.71, 20.22], [1.36, 0.68, 20.24], [6.64, 0.73, 20.28], [4.01, 0.73, 20.29], [1.28, 3.16, 21.06], [9.33, 3.18, 21.08], [3.93, 3.25, 21.1], [6.69, 3.25, 21.11], [1.32, 5.75, 21.85], [6.73, 5.72, 21.89], [9.33, 5.73, 21.91], [3.96, 5.67, 22.05], [6.66, 8.32, 22.75], [4.03, 8.32, 22.78], [4.16, 3.55, 12.31]], "top_of_the_easiest_route_A": [[2.72, 0.79, 0.03], [8.02, 0.85, 0.06], [5.47, 6.51, 1.22], [7.83, 4.4, 1.83], [2.63, 4.32, 1.97], [8.08, 4.06, 22.85], [5.45, 6.57, 23.54], [0.08, 6.29, 23.7], [10.61, 3.74, 24.37], [4.04, 4.79, 24.64], [3.66, 7.07, 0.01], [0.06, 6.96, 0.96], [9.3, 2.71, 1.14], [1.3, 2.67, 1.15], [3.94, 2.69, 1.15], [6.72, 2.5, 1.17], [1.42, 0.26, 1.95], [9.24, 0.24, 1.96], [4.04, 0.05, 1.97], [6.64, 0.03, 1.98], [1.36, 8.12, 22.98], [9.35, 8.11, 22.99], [9.25, 2.19, 23.51], [1.4, 2.17, 23.52], [6.73, 2.35, 23.58], [3.94, 2.54, 23.59], [6.38, 4.64, 24.62], [8.87, 5.31, 24.75], [1.8, 5.15, 24.79], [7.25, 7.15, 24.79], [5.32, 1.77, 2.71], [10.61, 1.84, 2.8], [2.66, 7.7, 3.62], [8.02, 7.71, 3.67], [10.61, 5.17, 4.42], [5.34, 5.13, 4.54], [7.98, 2.64, 5.3], [2.67, 2.62, 5.31], [10.65, 0.08, 6.21], [5.35, 0.1, 6.16], [2.69, 6.0, 6.95], [8.05, 6.0, 7.07], [0.02, 3.5, 7.77], [5.41, 3.45, 7.83], [2.63, 0.91, 8.66], [8.02, 0.88, 8.75], [0.13, 6.87, 9.73], [5.36, 6.74, 9.59], [8.17, 4.24, 10.44], [2.84, 4.31, 10.15], [5.2, 1.7, 11.1], [10.5, 2.28, 11.19], [-0.46, 4.55, 12.59], [6.54, 3.56, 12.34], [7.92, 7.62, 12.43], [2.33, 7.56, 12.22], [5.14, 1.68, 13.66], [2.59, 4.22, 14.42], [8.06, 4.15, 14.36], [5.24, 6.62, 15.13], [-0.07, 6.79, 15.3], [7.92, 0.76, 16.05], [2.55, 0.73, 16.07], [-0.05, 3.28, 16.91], [5.28, 3.3, 16.92], [2.64, 5.79, 17.77], [7.9, 5.8, 17.76], [-0.04, 8.31, 18.62], [5.29, 8.3, 18.61], [7.93, 2.42, 19.45], [2.64, 2.4, 19.43], [10.59, 4.9, 20.23], [5.29, 4.92, 20.34], [8.01, 7.48, 21.17], [2.66, 7.46, 21.18], [10.62, 1.38, 21.96], [5.3, 1.64, 22.04], [2.45, 4.04, 22.78], [9.27, 5.99, 2.77], [1.36, 5.99, 2.8], [3.99, 5.96, 2.86], [6.7, 6.01, 2.99], [9.25, 3.52, 3.6], [6.64, 3.46, 3.64], [1.35, 3.49, 3.65], [4.0, 3.46, 3.65], [1.32, 0.95, 4.49], [4.02, 0.96, 4.47], [6.65, 0.96, 4.48], [9.34, 0.96, 4.51], [1.34, 6.84, 5.3], [4.01, 6.85, 5.29], [9.32, 6.84, 5.35], [6.7, 6.83, 5.38], [1.35, 4.33, 6.1], [9.32, 4.32, 6.13], [4.01, 4.27, 6.16], [6.71, 4.33, 6.19], [9.31, 1.77, 6.99], [1.33, 1.79, 6.97], [4.01, 1.78, 6.99], [6.71, 1.75, 7.03], [1.35, 7.63, 7.86], [9.4, 7.65, 7.97], [4.02, 7.65, 7.8], [6.66, 7.64, 7.86], [9.39, 5.18, 8.73], [1.37, 5.17, 8.6], [6.75, 5.09, 8.72], [4.08, 5.16, 8.53], [9.28, 2.62, 9.35], [4.02, 2.57, 9.37], [1.37, 2.64, 9.44], [6.67, 2.64, 9.6], [3.98, 0.02, 10.19], [6.66, 0.01, 10.36], [9.33, 0.2, 10.58], [1.25, 0.38, 10.55], [3.79, 6.12, 11.1], [9.26, 6.1, 11.23], [6.69, 5.8, 11.19], [1.07, 4.51, 11.22], [8.66, 2.98, 12.41], [3.57, 0.86, 12.36], [6.94, 1.25, 12.42], [10.72, 1.72, 13.32], [1.17, 5.85, 13.6], [9.1, 6.06, 13.74], [6.59, 5.69, 13.57], [3.71, 6.06, 13.54], [9.22, 8.41, 14.33], [1.34, 8.28, 14.29], [6.57, 8.32, 14.41], [3.99, 8.38, 14.58], [1.32, 2.51, 15.27], [9.24, 2.46, 15.27], [6.61, 2.52, 15.22], [3.86, 2.5, 15.35], [1.25, 5.02, 16.1], [3.93, 4.97, 16.1], [9.27, 5.0, 16.11], [6.62, 4.96, 16.06], [9.22, 7.51, 16.98], [6.58, 7.47, 16.89], [3.95, 7.46, 16.96], [1.3, 7.47, 16.98], [9.25, 1.59, 17.76], [6.6, 1.6, 17.75], [1.27, 1.59, 17.77], [3.95, 1.58, 17.75], [9.23, 4.1, 18.58], [1.31, 4.09, 18.58], [6.6, 4.11, 18.61], [3.96, 4.11, 18.63], [1.3, 6.62, 19.46], [9.27, 6.61, 19.44], [6.62, 6.63, 19.49], [3.97, 6.61, 19.48], [9.25, 0.74, 20.25], [1.35, 0.7, 20.26], [6.61, 0.74, 20.29], [3.98, 0.74, 20.31], [1.26, 3.18, 21.07], [9.31, 3.19, 21.09], [3.91, 3.26, 21.11], [6.66, 3.27, 21.13], [1.31, 5.75, 21.86], [6.73, 5.72, 21.9], [9.31, 5.74, 21.93], [3.94, 5.68, 22.07], [6.64, 8.33, 22.76], [4.03, 8.32, 22.79], [3.99, 3.64, 12.34]]}, "run_times": ["search for forms and paths on the learned potential PET-MAD, 2 runs (95 to 173 atoms): 22 to 14,689 s each on 16 vCPUs (AMD EPYC 9755, Intel Xeon 6975P-C).", "r²SCAN relaxations of forms, paths and saddles in the DFT code, 25 runs (95 to 173 atoms): 9 to 266 s each on one H100.", "force constants on the learned potential PET-MAD, from which DFT's optimiser starts, 23 runs (95 to 173 atoms): 43 to 1,111 s each on 8 vCPUs (AMD EPYC 9755).", "search for forms and paths on the learned potential PET-MAD, 17 runs (95 to 173 atoms): 1 to 2,046 s each on 8 vCPUs (AMD EPYC 9755).", "r²SCAN single point, with a search for lower electronic states, in the DFT code, 16 runs (173 atoms): 45 to 76 s each on one H100.", "PBEsol stresses of the perfect crystal, for its lattice, in the DFT code (3 atoms): 6 s on 16 vCPUs (AMD EPYC).", "PBEsol single point, with a search for lower electronic states, in the DFT code, 5 runs (173 atoms): 21 to 32 s each on one H100.", "RPBE stresses of the perfect crystal, for its lattice, in the DFT code (3 atoms): 6 s on 16 vCPUs (AMD EPYC).", "RPBE single point, with a search for lower electronic states, in the DFT code, 5 runs (173 atoms): 22 to 26 s each on one H100.", "r²SCAN single point, with a search for lower electronic states, in the DFT code (174 atoms): 42 s on one H200.", "PBEsol single point, with a search for lower electronic states, in the DFT code (174 atoms): 25 s on one H200.", "RPBE single point, with a search for lower electronic states, in the DFT code (174 atoms): 19 s on one H200.", "r²SCAN relaxations of forms, paths and saddles in the DFT code, 5 runs (95 atoms): 266 to 1,156 s each on 8 vCPUs (AMD EPYC 9755).", "r²SCAN single point, with a search for lower electronic states, in the DFT code, 7 runs (95 to 96 atoms): 340 to 913 s each on 8 vCPUs (AMD EPYC, AMD EPYC 9755).", "PBEsol single point, with a search for lower electronic states, in the DFT code, 3 runs (95 to 96 atoms): 149 to 251 s each on 8 vCPUs (AMD EPYC, AMD EPYC 9755).", "RPBE single point, with a search for lower electronic states, in the DFT code, 3 runs (95 to 96 atoms): 137 to 402 s each on 8 vCPUs (AMD EPYC, AMD EPYC 9755)."]}